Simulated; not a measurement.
{"series": "Loss of L from RhCp(CO)L as a neutral molecule, in the gas", "what_changes": "the ligand L", "about": "These values are gathered from the members' own records, and the series may have further members that aren't given here. A pair of members is compared in the methods that have both. The methods disagree on it if two put it in opposite orders, each by more than any stated margin, and it's otherwise too close to tell if one is within that margin. Signs are counted likewise. A percentage is null where the mean size is within the margin. Agreement between methods doesn't show that they're right.", "quantities": [{"quantity": "the reaction's enthalpy at 298 K, in kJ/mol", "methods_and_checks": ["Single points, in Gaussian bases, on PBE0-D3(BJ) structures, with shared vibrational and spin–orbit terms. CCSD(T) is in a triple-zeta basis, with MP2's correction to quadruple zeta. A member may never have been made. The check that follows covers only the members that are marked as within it. On 25 measured binding enthalpies of neutral ligands (mostly CO on transition metals, and amines and ethers on group 13), ωB97M-V is off by a mean of 13 kJ/mol (12%), and misses the marks that were set beforehand."], "members": [{"member": "RhCp(C2H4)(CO) (L = C2H4, ethylene)", "note": "The DFT code warned of RhCp(CO) in r²SCAN-D4 (changed spin), so that method's value is less sure. In ωB97M-V the triplet of RhCp(CO) is only 9 kJ/mol higher, which is too little to be sure of its spin.", "ωB97M-V": 188.7, "PBE0-D3(BJ)": 203.9, "r²SCAN-D4": 211.4, "ωB97M(2)": 213.8, "CCSD(T)": 206.5}, {"member": "RhCp(vtms)(CO) (L = vtms, vinyltrimethylsilane)", "note": "The DFT code warned of RhCp(CO) in r²SCAN-D4 (changed spin), so that method's value is less sure. In ωB97M-V the triplet of RhCp(CO) is only 9 kJ/mol higher, which is too little to be sure of its spin.", "ωB97M-V": 194.2, "PBE0-D3(BJ)": 207.9, "r²SCAN-D4": 213.9, "ωB97M(2)": 221.4, "CCSD(T)": 215.4}, {"member": "RhCp(C2Me2)(CO) (L = C2Me2, 2-butyne)", "note": "The DFT code warned of RhCp(CO) in r²SCAN-D4 (changed spin), so that method's value is less sure. In ωB97M-V the triplet of RhCp(CO) is only 9 kJ/mol higher, which is too little to be sure of its spin.", "ωB97M-V": 172.2, "PBE0-D3(BJ)": 188.6, "r²SCAN-D4": 197.0, "ωB97M(2)": 196.3, "CCSD(T)": 191.2}, {"member": "RhCp(CO)2 (L = CO, carbonyl)", "note": "The DFT code warned of RhCp(CO) in r²SCAN-D4 (changed spin), so that method's value is less sure. In ωB97M-V the triplet of RhCp(CO) is only 9 kJ/mol higher, which is too little to be sure of its spin.", "ωB97M-V": 209.9, "PBE0-D3(BJ)": 239.1, "r²SCAN-D4": 252.9, "ωB97M(2)": 235.4, "CCSD(T)": 226.8}, {"member": "RhCp(CO)(N2) (L = N2, dinitrogen)", "note": "The DFT code warned of RhCp(CO) in r²SCAN-D4 (changed spin), so that method's value is less sure. In ωB97M-V the triplet of RhCp(CO) is only 9 kJ/mol higher, which is too little to be sure of its spin.", "ωB97M-V": 93.6, "PBE0-D3(BJ)": 114.9, "r²SCAN-D4": 128.1, "ωB97M(2)": 114.9, "CCSD(T)": 106.0}, {"member": "RhCp(CO)(CNMe) (L = CNMe, methyl isocyanide)", "note": "The DFT code warned of RhCp(CO) in r²SCAN-D4 (changed spin), so that method's value is less sure. In ωB97M-V the triplet of RhCp(CO) is only 9 kJ/mol higher, which is too little to be sure of its spin.", "ωB97M-V": 213.8, "PBE0-D3(BJ)": 239.3, "r²SCAN-D4": 248.3, "ωB97M(2)": 241.2, "CCSD(T)": 233.8}, {"member": "RhCp(CO)(PF3) (L = PF3, trifluorophosphine)", "note": "The DFT code warned of RhCp(CO) in r²SCAN-D4 (changed spin), so that method's value is less sure. In ωB97M-V the triplet of RhCp(CO) is only 9 kJ/mol higher, which is too little to be sure of its spin.", "ωB97M-V": 223.1, "PBE0-D3(BJ)": 238.0, "r²SCAN-D4": 247.0, "ωB97M(2)": 246.3, "CCSD(T)": 240.4}, {"member": "RhCp(CO)(PH3) (L = PH3, phosphine)", "note": "The DFT code warned of RhCp(CO) in r²SCAN-D4 (changed spin), so that method's value is less sure. In ωB97M-V the triplet of RhCp(CO) is only 9 kJ/mol higher, which is too little to be sure of its spin.", "ωB97M-V": 188.9, "PBE0-D3(BJ)": 204.1, "r²SCAN-D4": 207.1, "ωB97M(2)": 213.0, "CCSD(T)": 204.3}, {"member": "RhCp(CO)(PMe3) (L = PMe3, trimethylphosphine)", "note": "The DFT code warned of RhCp(CO) in r²SCAN-D4 (changed spin), so that method's value is less sure. In ωB97M-V the triplet of RhCp(CO) is only 9 kJ/mol higher, which is too little to be sure of its spin.", "ωB97M-V": 241.4, "PBE0-D3(BJ)": 255.7, "r²SCAN-D4": 260.5, "ωB97M(2)": 267.9, "CCSD(T)": 260.1}, {"member": "RhCp(CO)(PEt3) (L = PEt3, triethylphosphine)", "note": "The DFT code warned of RhCp(CO) in r²SCAN-D4 (changed spin), so that method's value is less sure. In ωB97M-V the triplet of RhCp(CO) is only 9 kJ/mol higher, which is too little to be sure of its spin.", "ωB97M-V": 253.4, "PBE0-D3(BJ)": 267.2, "r²SCAN-D4": 270.5, "ωB97M(2)": 279.2, "CCSD(T)": 271.4}, {"member": "RhCp(CO)(NMe3) (L = NMe3, trimethylamine)", "note": "The DFT code warned of RhCp(CO) in r²SCAN-D4 (changed spin), so that method's value is less sure. In ωB97M-V the triplet of RhCp(CO) is only 9 kJ/mol higher, which is too little to be sure of its spin.", "ωB97M-V": 140.3, "PBE0-D3(BJ)": 136.5, "r²SCAN-D4": 142.9, "ωB97M(2)": 159.2, "CCSD(T)": 157.7}, {"member": "RhCp(CO)(py) (L = py, pyridine)", "note": "The DFT code warned of RhCp(CO) in r²SCAN-D4 (changed spin), so that method's value is less sure. In ωB97M-V the triplet of RhCp(CO) is only 9 kJ/mol higher, which is too little to be sure of its spin.", "ωB97M-V": 141.2, "PBE0-D3(BJ)": 148.6, "r²SCAN-D4": 158.3, "ωB97M(2)": 163.0, "CCSD(T)": 158.8}, {"member": "RhCp(CO)(NCMe) (L = NCMe, acetonitrile)", "note": "The DFT code warned of RhCp(CO) in r²SCAN-D4 (changed spin), so that method's value is less sure. In ωB97M-V the triplet of RhCp(CO) is only 9 kJ/mol higher, which is too little to be sure of its spin.", "ωB97M-V": 122.0, "PBE0-D3(BJ)": 136.7, "r²SCAN-D4": 144.0, "ωB97M(2)": 143.1, "CCSD(T)": 135.8}, {"member": "RhCp(CO)(OH2) (L = OH2, aqua)", "note": "The DFT code warned of RhCp(CO) in r²SCAN-D4 (changed spin), so that method's value is less sure. In ωB97M-V the triplet of RhCp(CO) is only 9 kJ/mol higher, which is too little to be sure of its spin.", "ωB97M-V": 73.7, "PBE0-D3(BJ)": 72.0, "r²SCAN-D4": 78.5, "ωB97M(2)": 83.1, "CCSD(T)": 78.2}, {"member": "RhCp(CO)(thf) (L = thf, tetrahydrofuran)", "note": "The DFT code warned of RhCp(CO) in r²SCAN-D4 (changed spin), so that method's value is less sure. In ωB97M-V the triplet of RhCp(CO) is only 9 kJ/mol higher, which is too little to be sure of its spin.", "ωB97M-V": 92.9, "PBE0-D3(BJ)": 88.7, "r²SCAN-D4": 97.0, "ωB97M(2)": 107.3, "CCSD(T)": 104.0}, {"member": "RhCp(CO)(SMe2) (L = SMe2, dimethyl sulfide)", "note": "The DFT code warned of RhCp(CO) in r²SCAN-D4 (changed spin), so that method's value is less sure. In ωB97M-V the triplet of RhCp(CO) is only 9 kJ/mol higher, which is too little to be sure of its spin.", "ωB97M-V": 163.9, "PBE0-D3(BJ)": 176.0, "r²SCAN-D4": 183.0, "ωB97M(2)": 188.1, "CCSD(T)": 180.1}], "agreement": {"margin": 4.0, "all methods": {"on_each_member's_sign": {"agree": 16, "disagree": 0}, "on_each_pair's_order": {"agree": 111, "disagree": 2, "too_close_to_tell": 7}}, "PBE0-D3(BJ) against ωB97M-V": {"on_each_member's_sign": {"agree": 16, "disagree": 0}, "on_each_pair's_order": {"agree": 111, "disagree": 0, "too_close_to_tell": 9}, "mean_difference": 12.7, "mean_absolute_difference_as_percent_of_the_mean_size": 8.2, "mean_absolute_difference_in_changes_between_members_as_percent_of_their_mean_size": 16.2}, "r²SCAN-D4 against ωB97M-V": {"on_each_member's_sign": {"agree": 16, "disagree": 0}, "on_each_pair's_order": {"agree": 112, "disagree": 1, "too_close_to_tell": 7}, "mean_difference": 20.5, "mean_absolute_difference_as_percent_of_the_mean_size": 12.1, "mean_absolute_difference_in_changes_between_members_as_percent_of_their_mean_size": 19.1}, "ωB97M(2) against ωB97M-V": {"on_each_member's_sign": {"agree": 16, "disagree": 0}, "on_each_pair's_order": {"agree": 116, "disagree": 0, "too_close_to_tell": 4}, "mean_difference": 22.5, "mean_absolute_difference_as_percent_of_the_mean_size": 13.3, "mean_absolute_difference_in_changes_between_members_as_percent_of_their_mean_size": 7.9}, "CCSD(T) against ωB97M-V": {"on_each_member's_sign": {"agree": 16, "disagree": 0}, "on_each_pair's_order": {"agree": 116, "disagree": 0, "too_close_to_tell": 4}, "mean_difference": 16.1, "mean_absolute_difference_as_percent_of_the_mean_size": 9.5, "mean_absolute_difference_in_changes_between_members_as_percent_of_their_mean_size": 6.6}}}, {"quantity": "the length of the bond that breaks, in Å", "methods_and_checks": ["Relaxed in PBE0-D3(BJ), in the DFT code. On 33 measured gas-phase bond lengths, PBE0-D3(BJ) is off by a mean of 0.009 Å (0.5%), and passes the marks that were set beforehand."], "members": [{"member": "RhCp(CO)2 (L = CO, carbonyl)", "PBE0-D3(BJ)": 1.846}, {"member": "RhCp(CO)(N2) (L = N2, dinitrogen)", "PBE0-D3(BJ)": 1.937}, {"member": "RhCp(CO)(CNMe) (L = CNMe, methyl isocyanide)", "PBE0-D3(BJ)": 1.885}, {"member": "RhCp(CO)(PF3) (L = PF3, trifluorophosphine)", "PBE0-D3(BJ)": 2.127}, {"member": "RhCp(CO)(PH3) (L = PH3, phosphine)", "PBE0-D3(BJ)": 2.203}, {"member": "RhCp(CO)(PMe3) (L = PMe3, trimethylphosphine)", "PBE0-D3(BJ)": 2.219}, {"member": "RhCp(CO)(PEt3) (L = PEt3, triethylphosphine)", "PBE0-D3(BJ)": 2.225}, {"member": "RhCp(CO)(NMe3) (L = NMe3, trimethylamine)", "PBE0-D3(BJ)": 2.171}, {"member": "RhCp(CO)(py) (L = py, pyridine)", "PBE0-D3(BJ)": 2.069}, {"member": "RhCp(CO)(NCMe) (L = NCMe, acetonitrile)", "PBE0-D3(BJ)": 1.976}, {"member": "RhCp(CO)(OH2) (L = OH2, aqua)", "PBE0-D3(BJ)": 2.207}, {"member": "RhCp(CO)(thf) (L = thf, tetrahydrofuran)", "PBE0-D3(BJ)": 2.154}, {"member": "RhCp(CO)(SMe2) (L = SMe2, dimethyl sulfide)", "PBE0-D3(BJ)": 2.266}]}]}